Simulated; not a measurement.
{"material": "ScRu on AlGaAs₂(001)", "family": "metallic compounds on III–V and II–VI semiconductors", "design": {"semiconductor": "AlGaAs2", "face": "(001)", "contact": "ScRu"}, "name": "ScRu on AlGaAs₂(001)", "semiconductor": "AlGaAs2", "semiconductor_face": "(001)", "contact": "ScRu", "contact_structure": "relaxed from COD 1523180", "contact_space_group": "Pm-3m", "spin": "none, so any magnetic order is left out", "terminating_element": null, "segregated_element": null, "method": "Periodic cells of alternating semiconductor and contact, each with two interfaces and its own orientation of the contact, which takes the strain. The learned potential PET-MAD chose each cell's endings and arrangement. Our DFT code then relaxed all but the semiconductor's middle in r²SCAN (PAW, 480 eV). A barrier joins r²SCAN's Fermi level to the bulk's HSE06 band edges through the electrostatic potential in that middle, with spin–orbit coupling in the valence edge. It and the interface energy are means of the cell's two interfaces. The interface energy is against the bulk semiconductor and the strained contact, whose strain energy is the learned potential's, at the chemical potentials given, which are in the middle of any range that is left free, and against the pure element for any added atoms. That with no reservoir has each cell at the potentials that favour it least, of those that the two crystals allow with the difference between the two mixed elements held as given. A relaxation has settled once its forces are under 0.12 eV/Å and the next step promises under 0.03 eV, or once they are under 0.35 eV/Å and two steps have gained under 0.03 eV.", "check_against_measurements": {"summary": "This method failed its comparison with measurements on such contacts. Against 47 published barriers of cleanly laid contacts on III–V crystals, nearly all pure metals and two on an antimony-covered face, it was 0.30 eV off (root mean square), and 0.19 eV too low on average. The difference between two contacts on one crystal was 0.22 eV off, which is worse than the 0.17 eV of predicting none, though the difference between two semiconductors under one metal did beat that. These compounds, the ordered alloys and interface energies are unchecked. So these values are this method's, and aren't known to be a real contact's.", "properties": {}}, "notes": ["arsenic's chemical potential is against its layers as r²SCAN relaxed them, which lie much further apart than in grey arsenic", "every interface is clean and at 0 K; the search lets the outer 3 to 4 Å of each crystal mix, which for a reactive metal can take up most or all of the contact, as that may be only 11 Å thick", "the search is short and can miss the lowest arrangement, and the barriers have no image lowering or band bending", "the k-mesh is shifted to leave out the zone's centre, so states at a band's very edge aren't sampled; a negative barrier means that the Fermi level lies in the band, and its size is rough", "VASP supplied the band edges' small steps from the k-mesh to the true extrema, and the spin–orbit shift", "the two mixed elements' chemical potentials differ as the energies of formation of AlAs and GaAs do, or as nearly as the contact allows", "AlGaAs₂ is an ordered crystal, which stands for the alloy with equal parts", "a parent compound's calculated gap is 0.2 to 0.4 eV too narrow, so this crystal's is probably narrower than the real alloy's"], "caution": "Some of these results are doubtful; see the notes after them.", "electron_barrier_eV": 0.74, "hole_barrier_eV": 1.0, "hse06_band_gap_eV": 1.74, "interface_energy_J_per_m2": -0.29, "interface_energy_with_no_reservoir_J_per_m2": 0.54, "values_are": "means over the cells", "cells_without_a_result": 0, "barrier_standard_error_eV": 0.14, "barrier_standard_error_is": "from the 0.14 eV by which such a contact's cells usually scatter", "chemical_potentials_against_the_elements_eV": {"Al": -0.79, "Ga": -0.45, "As": -0.45, "Sc": -0.58, "Ru": -0.58}, "cells": [{"contact_face": "(100)", "contact_strains_percent": [-0.6, -0.6], "area_angstrom2": 80.6, "formula": "Al20As47Ga20Ru32Sc41", "electron_barrier_eV": 0.74, "hole_barrier_eV": 1.0, "interface_energy_J_per_m2": -0.29, "rough_electron_barriers_at_the_semiconductors_upper_and_lower_faces_from_the_field_in_its_middle_eV": [0.62, 0.86], "k_mesh": [4, 4, 1], "largest_force_eV_per_angstrom": 0.053, "relaxation_settled": true, "thickest_mixed_layer_angstrom": 2.8, "contact_atoms": 73, "contact_atoms_over_3.6_angstrom_from_the_semiconductors": 43, "structure_from_the_learned_potential": {"lattice_angstrom": [[4.015, 8.029, 0.0], [-8.029, 4.015, 0.0], [3.996, 0.438, 39.547]], "species": ["Sc", "Sc", "Sc", "Sc", "Sc", "Sc", "Sc", "Sc", "Ru", "Ru", "Ru", "Ru", "Ru", "Ru", "Ru", "Ru", "As", "Sc", "Sc", "Sc", "Sc", "Sc", "Sc", "Sc", "As", "As", "As", "As", "Sc", "As", "Al", "Al", "Al", "Al", "Al", "As", "As", "As", "As", "As", "Ga", "Ga", "Ga", "Ga", "Ga", "As", "As", "As", "As", "As", "Al", "Al", "Al", "Al", "Al", "As", "As", "As", "As", "As", "Ga", "Ga", "Ga", "Ga", "Ga", "As", "As", "As", "As", "As", "Al", "Al", "Al", "Al", "Al", "As", "As", "As", "As", "As", "Ga", "Ga", "Ga", "Ga", "Ga", "As", "As", "As", "As", "As", "Al", "Al", "Al", "Al", "Al", "As", "As", "As", "As", "As", "Ga", "Ga", "Ga", "Ga", "Sc", "As", "Ga", "As", "As", "As", "As", "As", "Sc", "Sc", "Sc", "Sc", "Sc", "Sc", "Sc", "Sc", "Ru", "Ru", "Ru", "Ru", "Ru", "Ru", "Ru", "Ru", "Sc", "Sc", "Sc", "Sc", "Sc", "Sc", "Sc", "Sc", "Ru", "Ru", "Ru", "Ru", "Ru", "Ru", "Ru", "Ru", "Sc", "Sc", "Sc", "Sc", "Sc", "Sc", "Sc", "Sc", "Ru", "Ru", "Ru", "Ru", "Ru", "Ru", "Ru", "Ru"], "cartesian_positions_angstrom": [[-6.493, 3.802, -16.734], [-4.469, 7.813, -16.649], [2.532, 6.806, -16.656], [-1.476, 8.805, -16.634], [-2.472, 1.806, -16.621], [-3.458, 4.808, -16.537], [0.508, 2.804, -16.569], [-0.495, 5.787, -16.519], [-4.509, 2.845, -14.974], [-3.455, 9.871, -14.924], [-0.431, 0.765, -14.965], [-5.527, 5.783, -14.99], [0.531, 7.798, -14.978], [1.491, 4.765, -14.934], [-2.463, 6.771, -14.836], [-1.482, 3.764, -14.74], [-6.505, 3.829, -13.865], [-4.511, 7.823, -13.57], [2.524, 6.809, -13.544], [-1.381, 8.935, -13.51], [-2.479, 1.661, -13.404], [-3.754, 4.748, -13.281], [-0.47, 5.752, -13.298], [0.588, 2.622, -13.323], [-2.513, 7.193, -11.902], [1.906, 4.383, -11.458], [-1.817, 3.663, -11.517], [-5.978, 4.23, -11.319], [-3.417, 9.968, -11.053], [2.393, 7.955, -11.172], [-4.303, 2.422, -11.106], [-2.076, 5.712, -10.039], [-5.991, 6.313, -9.99], [1.849, 6.098, -9.714], [-1.736, 1.879, -9.752], [-4.007, 9.994, -8.511], [-3.936, 2.022, -8.634], [-4.013, 6.017, -8.574], [-0.186, 5.998, -8.476], [0.203, 2.058, -8.393], [-0.045, 8.058, -7.148], [-4.033, 3.999, -7.16], [-3.978, 12.008, -7.085], [-3.988, 8.02, -7.094], [-0.01, 4.035, -6.996], [-5.996, 3.997, -5.672], [2.035, 4.019, -5.654], [1.994, 8.035, -5.712], [-2.052, 4.014, -5.666], [-2.0, 8.041, -5.669], [-2.007, 10.037, -4.256], [-6.022, 6.022, -4.256], [2.007, 6.022, -4.256], [-2.007, 2.007, -4.256], [-2.007, 6.022, -4.256], [0.0, 10.037, -2.844], [-4.015, 6.022, -2.844], [-4.015, 10.037, -2.844], [0.0, 2.007, -2.844], [0.0, 6.022, -2.844], [-4.015, 4.015, -1.422], [-4.015, 8.029, -1.422], [0.0, 0.0, -1.422], [0.0, 4.015, -1.422], [0.0, 8.029, -1.422], [-6.022, 4.015, 0.0], [2.007, 4.015, 0.0], [2.007, 8.029, 0.0], [-2.007, 4.015, 0.0], [-2.007, 8.029, 0.0], [-2.007, 10.037, 1.411], [-6.022, 6.022, 1.411], [2.007, 6.022, 1.411], [-2.007, 2.007, 1.411], [-2.007, 6.022, 1.411], [0.0, 10.037, 2.822], [-4.015, 6.022, 2.822], [-4.015, 10.037, 2.822], [0.0, 2.007, 2.822], [0.0, 6.022, 2.822], [-4.015, 4.015, 4.245], [-4.015, 8.029, 4.245], [0.0, 0.0, 4.245], [0.0, 4.015, 4.245], [0.0, 8.029, 4.245], [-5.998, 3.987, 5.658], [2.003, 3.966, 5.688], [1.987, 8.063, 5.694], [-2.022, 3.994, 5.654], [-1.987, 8.088, 5.715], [-2.116, 6.018, 6.999], [1.969, 6.013, 7.01], [-5.976, 5.939, 7.086], [-2.02, 2.046, 7.14], [-1.95, 10.108, 7.177], [-4.077, 10.135, 8.431], [-0.091, 5.827, 8.436], [0.045, 1.886, 8.491], [-4.017, 5.936, 8.553], [-3.95, 2.144, 8.682], [-0.147, 7.95, 9.633], [-4.039, 8.124, 9.744], [0.496, 3.836, 9.869], [3.575, 7.981, 9.972], [-2.21, 5.637, 10.485], [-2.056, 8.263, 11.147], [-3.48, 2.448, 11.332], [1.514, 7.707, 11.372], [-5.718, 8.3, 11.504], [-1.038, 3.446, 11.686], [-4.312, 5.155, 12.039], [-7.327, 4.155, 12.072], [-6.466, 6.314, 13.28], [-4.574, 10.21, 13.342], [-3.398, 7.304, 13.386], [-0.426, 8.259, 13.372], [0.492, 5.31, 13.387], [-1.489, 1.261, 13.379], [-5.427, 3.084, 13.42], [-2.472, 4.275, 13.694], [-7.525, 4.214, 14.832], [-4.517, 5.26, 14.889], [-5.498, 8.269, 14.899], [-0.429, 3.245, 14.931], [1.539, 7.239, 14.918], [-2.492, 9.24, 14.959], [-1.447, 6.29, 14.961], [-3.478, 2.185, 14.98], [-6.499, 6.238, 16.511], [-4.497, 10.262, 16.564], [-5.515, 3.244, 16.568], [-3.502, 7.25, 16.583], [-1.463, 1.221, 16.568], [0.535, 5.239, 16.591], [-0.476, 8.251, 16.595], [-2.493, 4.244, 16.672], [-7.51, 4.232, 18.115], [-2.496, 9.254, 18.163], [-3.495, 2.219, 18.161], [1.532, 7.242, 18.168], [-5.499, 8.252, 18.162], [-4.512, 5.247, 18.128], [-1.482, 6.249, 18.168], [-0.467, 3.226, 18.146], [-4.498, 10.258, 19.784], [-3.498, 7.252, 19.77], [-0.486, 8.249, 19.756], [0.524, 5.24, 19.78], [-6.508, 6.244, 19.729], [-5.513, 3.232, 19.738], [-2.492, 4.238, 19.745], [-1.482, 1.22, 19.746], [-7.516, 4.233, 21.356], [-2.509, 9.251, 21.379], [-3.502, 2.216, 21.348], [1.53, 7.231, 21.397], [-5.506, 8.252, 21.393], [-4.521, 5.25, 21.344], [-1.484, 6.255, 21.371], [-0.469, 3.229, 21.349]]}, "structure_relaxed_in_r2scan": {"lattice_angstrom": [[4.015, 8.029, 0.0], [-8.029, 4.015, 0.0], [3.998, 0.437, 39.525]], "species": ["Sc", "Sc", "Sc", "Sc", "Sc", "Sc", "Sc", "Sc", "Ru", "Ru", "Ru", "Ru", "Ru", "Ru", "Ru", "Ru", "As", "Sc", "Sc", "Sc", "Sc", "Sc", "Sc", "Sc", "As", "As", "As", "As", "Sc", "As", "Al", "Al", "Al", "Al", "Al", "As", "As", "As", "As", "As", "Ga", "Ga", "Ga", "Ga", "Ga", "As", "As", "As", "As", "As", "Al", "Al", "Al", "Al", "Al", "As", "As", "As", "As", "As", "Ga", "Ga", "Ga", "Ga", "Ga", "As", "As", "As", "As", "As", "Al", "Al", "Al", "Al", "Al", "As", "As", "As", "As", "As", "Ga", "Ga", "Ga", "Ga", "Ga", "As", "As", "As", "As", "As", "Al", "Al", "Al", "Al", "Al", "As", "As", "As", "As", "As", "Ga", "Ga", "Ga", "Ga", "Sc", "As", "Ga", "As", "As", "As", "As", "As", "Sc", "Sc", "Sc", "Sc", "Sc", "Sc", "Sc", "Sc", "Ru", "Ru", "Ru", "Ru", "Ru", "Ru", "Ru", "Ru", "Sc", "Sc", "Sc", "Sc", "Sc", "Sc", "Sc", "Sc", "Ru", "Ru", "Ru", "Ru", "Ru", "Ru", "Ru", "Ru", "Sc", "Sc", "Sc", "Sc", "Sc", "Sc", "Sc", "Sc", "Ru", "Ru", "Ru", "Ru", "Ru", "Ru", "Ru", "Ru"], "cartesian_positions_angstrom": [[-6.493, 3.803, -16.703], [-4.472, 7.807, -16.656], [2.532, 6.797, -16.656], [-1.479, 8.8, -16.624], [-2.477, 1.799, -16.649], [-3.465, 4.806, -16.554], [0.514, 2.806, -16.586], [-0.486, 5.79, -16.535], [-4.486, 2.838, -14.956], [-3.457, 9.85, -14.924], [-0.439, 0.77, -14.956], [-5.527, 5.784, -14.946], [0.547, 7.795, -14.952], [1.497, 4.757, -14.934], [-2.465, 6.776, -14.833], [-1.493, 3.757, -14.808], [-6.517, 3.798, -13.835], [-4.514, 7.824, -13.549], [2.553, 6.801, -13.528], [-1.368, 8.939, -13.49], [-2.463, 1.663, -13.41], [-3.757, 4.749, -13.254], [-0.463, 5.737, -13.323], [0.602, 2.594, -13.314], [-2.504, 7.181, -11.904], [1.896, 4.363, -11.43], [-1.84, 3.664, -11.445], [-5.986, 4.24, -11.272], [-3.386, 9.954, -11.081], [2.333, 7.947, -11.156], [-4.307, 2.451, -11.105], [-2.08, 5.722, -10.029], [-5.984, 6.316, -9.969], [1.848, 6.085, -9.71], [-1.742, 1.865, -9.737], [-4.015, 9.993, -8.503], [-3.944, 2.024, -8.63], [-4.008, 6.02, -8.549], [-0.185, 6.001, -8.467], [0.198, 2.055, -8.379], [-0.046, 8.062, -7.148], [-4.028, 3.992, -7.156], [-3.978, 12.003, -7.089], [-3.995, 8.019, -7.095], [-0.016, 4.04, -6.993], [-5.997, 3.996, -5.666], [2.03, 4.018, -5.647], [1.99, 8.036, -5.707], [-2.053, 4.015, -5.652], [-2.004, 8.042, -5.661], [-2.007, 10.037, -4.256], [-6.022, 6.022, -4.256], [2.007, 6.022, -4.256], [-2.007, 2.007, -4.256], [-2.007, 6.022, -4.256], [0.0, 10.037, -2.844], [-4.015, 6.022, -2.844], [-4.015, 10.037, -2.844], [0.0, 2.007, -2.844], [0.0, 6.022, -2.844], [-4.015, 4.015, -1.422], [-4.015, 8.029, -1.422], [0.0, 0.0, -1.422], [0.0, 4.015, -1.422], [0.0, 8.029, -1.422], [-6.022, 4.015, 0.0], [2.007, 4.015, 0.0], [2.007, 8.029, 0.0], [-2.007, 4.015, 0.0], [-2.007, 8.029, 0.0], [-2.007, 10.037, 1.411], [-6.022, 6.022, 1.411], [2.007, 6.022, 1.411], [-2.007, 2.007, 1.411], [-2.007, 6.022, 1.411], [0.0, 10.037, 2.822], [-4.015, 6.022, 2.822], [-4.015, 10.037, 2.822], [0.0, 2.007, 2.822], [0.0, 6.022, 2.822], [-4.015, 4.015, 4.245], [-4.015, 8.029, 4.245], [0.0, 0.0, 4.245], [0.0, 4.015, 4.245], [0.0, 8.029, 4.245], [-5.998, 3.989, 5.649], [2.005, 3.969, 5.674], [1.991, 8.068, 5.681], [-2.024, 3.997, 5.646], [-1.989, 8.086, 5.704], [-2.121, 6.018, 7.01], [1.981, 6.014, 7.014], [-5.965, 5.947, 7.086], [-2.032, 2.046, 7.15], [-1.93, 10.102, 7.183], [-4.063, 10.127, 8.426], [-0.088, 5.821, 8.412], [0.053, 1.895, 8.471], [-4.016, 5.938, 8.564], [-3.947, 2.13, 8.699], [-0.172, 7.93, 9.624], [-4.038, 8.125, 9.762], [0.482, 3.839, 9.873], [3.563, 7.988, 9.958], [-2.211, 5.654, 10.523], [-2.054, 8.286, 11.14], [-3.448, 2.423, 11.406], [1.513, 7.723, 11.338], [-5.737, 8.351, 11.494], [-1.041, 3.442, 11.678], [-4.337, 5.178, 12.036], [-7.33, 4.148, 12.046], [-6.473, 6.301, 13.263], [-4.586, 10.215, 13.362], [-3.386, 7.293, 13.386], [-0.441, 8.234, 13.379], [0.466, 5.296, 13.411], [-1.495, 1.253, 13.383], [-5.452, 3.072, 13.416], [-2.479, 4.281, 13.664], [-7.53, 4.222, 14.855], [-4.527, 5.259, 14.876], [-5.519, 8.262, 14.884], [-0.449, 3.24, 14.934], [1.519, 7.244, 14.927], [-2.503, 9.233, 14.935], [-1.456, 6.286, 14.975], [-3.489, 2.186, 14.955], [-6.505, 6.239, 16.522], [-4.5, 10.263, 16.562], [-5.524, 3.226, 16.565], [-3.503, 7.257, 16.578], [-1.474, 1.22, 16.567], [0.527, 5.24, 16.595], [-0.485, 8.25, 16.602], [-2.502, 4.241, 16.654], [-7.511, 4.239, 18.108], [-2.499, 9.25, 18.155], [-3.499, 2.226, 18.144], [1.529, 7.242, 18.161], [-5.502, 8.259, 18.142], [-4.509, 5.248, 18.107], [-1.489, 6.243, 18.161], [-0.477, 3.233, 18.127], [-4.498, 10.259, 19.765], [-3.5, 7.249, 19.755], [-0.48, 8.25, 19.747], [0.521, 5.236, 19.77], [-6.506, 6.246, 19.714], [-5.505, 3.233, 19.728], [-2.494, 4.234, 19.747], [-1.488, 1.222, 19.738], [-7.517, 4.229, 21.337], [-2.504, 9.252, 21.364], [-3.497, 2.222, 21.356], [1.532, 7.232, 21.388], [-5.502, 8.254, 21.369], [-4.515, 5.249, 21.342], [-1.484, 6.252, 21.366], [-0.477, 3.227, 21.352]]}}], "notes_on_the_results": {"notes": ["in cell 1 the two interfaces together are rich in the semiconductor's anions, as the search could choose among a face's endings and add atoms; a real contact with fewer to draw on could have another barrier", "in its cell the two crystals have mixed, so the interface isn't abrupt: the barrier there is that of the mixed layer found, and not of the contact's own crystal and face, and the interface energy includes the heat of that reaction, as far as this thin cell and short search let it go", "the search could add or remove atoms at the chemical potentials given, as if from a reservoir, and the interface energy includes what that gained; had the two crystals been their only source, with pure elements left over or the alloy's proportions shifted, the same cells would give 0.54 J/m², or less if those elements reacted in turn", "along (001) this ordered alloy is a stack of pure planes, and the search tried only three of each face's four endings, so which parent compound's layer meets the contact, and a surplus of up to a plane, may come from that limit or from only a slight preference"]}, "run_times": ["structure search with the learned potential PET-MAD, 3 runs (153 to 169 atoms): 677 to 997 s each on 16 vCPUs (AMD EPYC).", "r²SCAN relaxation in our DFT code (160 atoms): 201 s on 16 vCPUs (AMD EPYC).", "r²SCAN single point in our DFT code (160 atoms): 647 s on 60 vCPUs (Intel Xeon)."]}